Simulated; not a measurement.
{"property": "capture of carriers at a defect's level", "host": "α-quartz SiO₂", "formula": "SiO2", "space_group": "P3_221", "defect": "P on a site of Si next to Sn on a site of Si", "symbol": "P_Si–Sn_Si", "level": "(0/-1)", "method": "Every value is calculated by DFT, and not measured, in our plane-wave PAW DFT code. Each is under its method's name: the screened hybrid HSE06; DD-r²SCAN, which is r²SCAN with a share of 1/ε∞ = 0.417 of unscreened exact exchange; the middle-range hybrid HISS; or plain r²SCAN, whose gap is too narrow. The cell has 144 sites, on r²SCAN's lattice, with one mean-value k-point and smooth cutoffs centred on 510 eV (HSE06 and HISS) and 540 eV (DD-r²SCAN and r²SCAN). Each charge's start came from a search of many sites, shapes and spins in r²SCAN and HSE06, on an earlier build. HSE06 relaxed those starts. To find two states that a downhill path joins, one charge's structure is then given the other charge and relaxed. Each method relaxed both states at those spins, and followed each along the line through the minima, with closed shells kept unpolarised. Lower electronic states were searched for at both minima's structures, and not at the other points. The points take a looser SCF tolerance than the default, which moved a test's energy by under 0.2 meV. Where the carrier leaves its orbital on the defect, the difference of the two curves is extended as a straight line. Levels have Kumagai and Oba's correction (Phys. Rev. B 89, 195205), and count from that method's own band edges. The ions beyond the cell are added, as a second vibration that a point charge displaces, to the relaxation energies, Huang–Rhys factors, light, barriers and cross-sections. Cross-sections follow Alkauskas, Yan and Van de Walle (Phys. Rev. B 90, 075202), on each method's anharmonic curves. All take HSE06's electron–phonon coupling with the bands within 26 meV of the edge, uncorrected for the cell's charge, and a point charge's Sommerfeld factor at HSE06's harmonic mean mass. That analysis is by our own code. There is no spin–orbit coupling, dispersion term, vibrational entropy or narrowing of the gap by vibrations.", "lab_check": {"result": "This kind missed most of the marks that were set before it was compared with measurements. Only its levels passed. The figures are HSE06's, mostly for Si, Ge and GaN, and no gate oxide or silicon nitride was checked.", "levels": "Passed in HSE06 and DD-r²SCAN, and missed in the other two. 55 of 57 were found, and missed by 0.13 eV on average (10% of the gap), and by up to 0.67. DD-r²SCAN's missed by 0.13, HISS's by 0.18 and r²SCAN's by 0.28. Differences within a host missed by 0.14 eV, which is 90% of their mean size, though those over 0.2 eV had the right sign in 93% of pairs. The only three in oxides (Ga₂O₃ and ZnO) were all about 0.4 eV too shallow (34 to 71% of their depth). HSE06's gaps of GaN and AlN are 8% too narrow, and the other hybrids' 5 to 16% too wide. Oxides' gaps may be further off.", "relaxation_energies": "Missed. 20 were too large by 0.17 eV on average (53% of the measured mean), as an offset and not a factor, and the other hybrids' were larger still. In GaN about 0.07 eV of that comes from how the measured ones are defined. Changes within a host were good to 28%, and those over 0.1 eV had the right sign in 96% of pairs. Ten phonon energies were 37% too low, largely as they leave out the ions beyond the cell.", "light": "Missed. All 16 energies were too low, by 0.45 eV on average (17%; DD-r²SCAN's missed by 12% and HISS's by 11%) and by up to 1.3 in ZnO, though changes over 0.2 eV within a host all had the right sign. Ten widths in GaN were within 11% on average, but their order was unreliable.", "cross_sections": "Missed badly. 30 of 44 got a value. The 16 that release under three times their relaxation energy were off by a median factor of 10, and by up to 10⁵. The other 14 were off by a median factor of about 6,000, and by up to 10¹⁰ or more, nearly all too low, as were all 7 at attractive centres.", "barriers": "Missed. The cross-sections' own had a value for only 11, which missed by 0.02 eV on average, or as much as their size. Of the 16 classical barriers on the curves, 8 were under 0.1 eV, and the rest were 0.12 to 2.3 eV. So a high barrier or a small cross-section here doesn't show that the real capture is slow."}, "known_error": "A random sample, of 69 levels of 25 defects, was repeated in HSE06 in a cell about twice as large, at one k-point. In gaps over 2 eV the levels moved by 0.3% of the gap on average, the relaxation energies by 1.5% of their mean and the barriers by 5% of theirs. In narrower gaps those were 1.3%, 7% and 27%, the last mostly in a few cases. Cross-sections typically moved under twofold, but at worst by over 10⁵ (in Ge). By the later, fuller set of those repeats, about one in nine distances between the minima, and one in seven Huang–Rhys factors, moved by 10% or more. Searching 26 crossings in all coordinates changed their barriers by about 20% of their mean, and lowered 5 by over 0.1 eV. In a small cell, VASP's HSE06 repeated 172 sums of the two relaxation energies to 0.3% of their mean in the wider gaps, and to 0.5% in the narrower. In one more it ended in another electronic state, and was 55% higher. A barrier that rests on an extended curve is rough. Searching 61 defects again, with three times the random moves, found a lower state at 7 of their 183 stable charges (4%).", "definitions": "Q is the mass-weighted distance along the straight line from the higher charge's minimum (x = 0) to the lower's (x = 1). A charge's relaxation energy is its energy at the other's structure above its own minimum. Its phonon energy is from the cell's curvature along Q about that minimum, and its Huang–Rhys factor counts the phonons in its relaxation. A barrier on the curves is the least classical energy at which the two states meet, with the carrier at its band's edge. Tunnelling or a crossing off the line can make a real activation energy far lower, and a repulsive centre's field adds to it. Marcus's is (released − λ)²/4λ, for the mean relaxation energy λ, where the two are within twofold. A capture is inverted if it releases more than the final charge's relaxation energy. Light's energies are vertical ones, between the level and that band's edge. They're given where they lie in the gap and both charges keep the carrier on the defect, and don't show that it glows. A width is at half height, for a Gaussian. It takes one vibration along the line for all those in the cell, and so is narrower than they would give wherever soft and stiff ones both take part. A cross-section is for direct capture by many phonons alone, into one final structure, and is the coefficient over √(3kT/m), with the density-of-states mass. It leaves out capture through excited or hydrogen-like states, other vibrations, Auger capture and light, so a real one can be far larger. The carrier is taken to be in its band, though many oxides trap holes by themselves. A host's atom between the sites, with an empty site beside it, has sometimes just swung aside by about 1 Å, with its bonds whole. A small v is a vacancy.", "notes_with_values_in_HSE06_unless_they_name_another_method": ["Some of these results are doubtful; see the notes after them."], "band_gap_eV": {"HSE06": 7.82, "DD-r²SCAN": 10.58, "HISS": 8.97, "r²SCAN": 6.61}, "level_above_valence_band_eV": {"HSE06": 5.06, "DD-r²SCAN": 6.92, "HISS": 5.86, "r²SCAN": 4.18}, "distance_between_the_minima_u½Å": {"HSE06": 7.11, "DD-r²SCAN": 7.65, "HISS": 7.32, "r²SCAN": 7.21}, "longest_move_of_an_atom_Å": {"HSE06": 0.91, "DD-r²SCAN": 0.98, "HISS": 0.94, "r²SCAN": 0.93}, "part_of_each_relaxation_energy_from_ions_beyond_the_cell_eV": 0.33, "states": [{"charge": 0, "net_spin_μB": 1, "structure_in_HSE06": "One P lies on a 4-fold site of Si, with 4 O at 1.48 to 1.55 Å. One Sn lies 0.42 Å from a 4-fold site of Si, with 4 O at 1.96 to 2.17 Å. Those two atoms are 3.27 Å apart.", "relaxation_energy_eV": {"HSE06": 1.64, "DD-r²SCAN": 1.8, "HISS": 1.77, "r²SCAN": 1.58}, "phonon_energy_meV": {"HSE06": 26, "DD-r²SCAN": 27, "HISS": 27, "r²SCAN": 25}, "Huang_Rhys_factor": {"HSE06": 54.0, "DD-r²SCAN": 57.0, "HISS": 57.0, "r²SCAN": 51.0}}, {"charge": -1, "net_spin_μB": 0, "structure_in_HSE06": "One O lies between the sites, with 1 P at 1.55 Å and 1 Si at 1.63 Å. One O lies between the sites, with 1 P at 1.46 Å, 6 O at 2.46 to 3.03 Å and 1 Sn at 2.87 Å. One P lies 0.47 Å from a 4-fold site of Si, with 4 O at 1.46 to 1.57 Å. One Sn lies 0.53 Å from a 4-fold site of Si, with 3 O at 2.04 to 2.06 Å. A 2-fold site of O is empty, 1.30 Å from the O, 1.29 Å from the O and 1.27 Å from the P. A 2-fold site of O is empty, 3.49 Å from the O, 1.50 Å from the O and 2.02 Å from the P. The two empty sites are 2.62 Å apart.", "relaxation_energy_eV": {"HSE06": 1.8, "DD-r²SCAN": 1.94, "HISS": 1.94, "r²SCAN": 1.71}, "phonon_energy_meV": {"HSE06": 24, "DD-r²SCAN": 26, "HISS": 25, "r²SCAN": 24}, "Huang_Rhys_factor": {"HSE06": 63.0, "DD-r²SCAN": 65.0, "HISS": 66.0, "r²SCAN": 60.0}}], "electron_capture": {"reaction": "P_Si–Sn_Si(0) + e⁻ → P_Si–Sn_Si(-1)", "centre": "neutral", "energy_released_eV": {"HSE06": 2.76, "DD-r²SCAN": 3.66, "HISS": 3.11, "r²SCAN": 2.43}, "Marcus's_barrier_eV": {"HSE06": 0.16, "DD-r²SCAN": 0.43, "HISS": 0.21, "r²SCAN": 0.09}, "emitted_light_eV": {"HSE06": 0.96, "DD-r²SCAN": 1.72, "HISS": 1.17, "r²SCAN": 0.72}, "its_width_at_0_K_eV": {"HSE06": 0.54, "DD-r²SCAN": 0.53, "HISS": 0.54, "r²SCAN": 0.53}, "absorbed_light_that_frees_the_carrier_eV": {"HSE06": 4.4, "DD-r²SCAN": 5.46, "HISS": 4.89, "r²SCAN": 4.0}, "direct_multiphonon_cross_section_at_300_K_cm²": {"HSE06": 1e-16, "DD-r²SCAN": 9.5e-21, "HISS": 1.2e-17, "r²SCAN": 8.4e-16}, "its_range_among_the_hybrids_in_decades": 4.0, "in_HSE06": {"coupling_eV_per_u½Å": 0.018, "coupling_taken_at": "P_Si–Sn_Si(-1)", "Sommerfeld_factor_at_300_K": 1.0, "coefficient_at_300_K_cm³_per_s": 1.7e-09, "cross_section_cm²": {"150 K": 9.4e-17, "450 K": 1.3e-16}, "its_activation_energy_near_300_K_eV": 0.01}}, "hole_capture": {"reaction": "P_Si–Sn_Si(-1) + h⁺ → P_Si–Sn_Si(0)", "centre": "attractive", "energy_released_eV": {"HSE06": 5.06, "DD-r²SCAN": 6.92, "HISS": 5.86, "r²SCAN": 4.18}, "barrier_on_the_curves_eV": {"HSE06": "over 2.5", "DD-r²SCAN": "over 2.5", "HISS": "over 2.5", "r²SCAN": "over 2.5"}, "Marcus's_barrier_eV": {"HSE06": 1.62, "DD-r²SCAN": "over 2.5", "HISS": 2.16, "r²SCAN": 0.98}, "emitted_light_eV": {"HSE06": 3.42, "DD-r²SCAN": 5.12, "HISS": 4.09, "r²SCAN": 2.6}, "its_width_at_0_K_eV": {"HSE06": 0.53, "DD-r²SCAN": 0.53, "HISS": 0.53, "r²SCAN": 0.52}, "absorbed_light_that_frees_the_carrier_eV": {"HSE06": 6.86, "DD-r²SCAN": 8.86, "HISS": 7.8, "r²SCAN": 5.89}, "doubts_on_the_cross_section": "In HSE06 the capture releases over three times its relaxation energy, where one vibration gives far too little, and other routes usually take over. An attractive centre often captures much faster through its hydrogen-like states.", "direct_multiphonon_cross_section_at_300_K_cm²": {"HSE06": "under 1e-24", "DD-r²SCAN": "under 1e-24", "HISS": "under 1e-24", "r²SCAN": 1.7e-24}, "in_HSE06": {"coupling_eV_per_u½Å": 0.02, "coupling_taken_at": "P_Si–Sn_Si(0)", "Sommerfeld_factor_at_300_K": 63.0}}, "agreement_between_methods": {"the_level_lies": {"in the gap's upper half": "HSE06, DD-r²SCAN, HISS and r²SCAN"}, "the_lower_barrier_on_the_curves_is": {"the electron's": "HSE06, DD-r²SCAN, HISS and r²SCAN"}, "the_electron's_capture_is": {"inverted": "HSE06, DD-r²SCAN, HISS and r²SCAN"}, "the_hole's_capture_is": {"inverted": "HSE06, DD-r²SCAN, HISS and r²SCAN"}, "range_of_λ_among_the_hybrids_as_percent_of_its_mean": 8}, "atoms_in_HSE06": {"orbital_that_takes_the_carrier": "By Löwdin's projections at x = 0.5 and one k-point, which can make like atoms differ, it has 58% on Sn1 (mostly s), 12% on O7 (mostly p), 10% on O1 (mostly p) and 8% on O5 (mostly p), and 0% on the half of the atoms that is furthest from the defect.", "bonds_and_near_distances_that_change_most_Å_from_0_to_-1": ["O1–Sn1 2.174 → 2.869", "O5–Sn1 1.963 → 2.041", "O6–Sn1 1.969 → 2.036", "O7–Sn1 1.998 → 2.059", "Si1–O4 1.655 → 1.623", "O2–P1 1.522 → 1.550"], "columns": "atom | place at x = 0, in Å from the defect's middle | move to x = 1, in Å | moments at x = 0 and 1, in μB | Bader charges likewise", "nearest_atoms": ["P1 | -1.41 0.27 -0.79 | -0.11 0.14 -0.16 | 0.02 0.00 | 3.94 3.89", "Sn1 | 1.41 -0.27 0.79 | -0.20 -0.02 -0.13 | 0.49 0.00 | 2.06 1.49", "O1 | -0.17 0.84 -0.21 | -0.41 0.66 -0.49 | 0.11 0.00 | -1.51 -1.55", "O2 | -2.18 1.40 -1.46 | -0.50 -0.47 -0.38 | 0.01 0.00 | -1.65 -1.65", "O3 | -2.30 -0.37 0.29 | 0.08 0.16 0.01 | 0.00 0.00 | -1.64 -1.64", "O4 | -1.18 -0.85 -1.84 | 0.12 0.00 0.09 | 0.00 0.00 | -1.64 -1.66", "O5 | 0.75 -1.83 1.78 | 0.25 -0.05 0.14 | 0.07 0.00 | -1.52 -1.56", "O6 | 1.27 1.01 2.29 | -0.06 -0.04 -0.03 | 0.02 0.00 | -1.52 -1.56", "O7 | 3.40 -0.19 0.70 | -0.13 -0.07 0.01 | 0.16 0.00 | -1.49 -1.56", "Si1 | -0.21 -2.02 -2.48 | 0.04 0.02 0.03 | 0.01 0.00 | 3.35 3.36", "O8 | -3.81 1.25 -3.42 | -0.14 0.23 -0.40 | 0.00 0.00 | -1.67 -1.67"]}, "curves_in_HSE06": {"columns": "x | Q in u½Å | the cell's energy in eV above its own minimum, of P_Si–Sn_Si(0) | of P_Si–Sn_Si(-1). Brackets mark a point that the curve leaves out, as one charge's electrons are changing their state there or before it, and a dash one that wasn't obtained.", "points": ["-0.63 | -4.45 | 2.628 | (5.097)", "-0.48 | -3.45 | 1.431 | 3.842", "-0.34 | -2.43 | 0.635 | 2.866", "-0.21 | -1.51 | 0.218 | 2.202", "0.00 | 0.00 | 0.000 | 1.464", "0.12 | 0.89 | 0.053 | 1.166", "0.25 | 1.78 | 0.181 | 0.927", "0.38 | 2.67 | 0.345 | 0.719", "0.50 | 3.56 | 0.519 | 0.525", "0.62 | 4.45 | 0.691 | 0.340", "0.75 | 5.34 | 0.866 | 0.174", "0.88 | 6.22 | 1.063 | 0.050", "1.00 | 7.11 | 1.312 | 0.000", "1.22 | 8.65 | 1.976 | 0.202", "1.36 | 9.70 | 2.677 | 0.630", "1.52 | 10.83 | 3.724 | 1.420", "1.69 | 11.99 | 5.139 | 2.613"]}, "host_crystal": {"primitive_cell_Å": ["4.9192 0.0000 0.0000", "-2.4596 4.2602 0.0000", "0.0000 0.0000 5.4160"], "supercell_matrix": [[-2, 1, 0], [-2, -3, 0], [2, 1, 2]], "nearest_image_Å": 13, "means_over_directions_in_r²SCAN": {"optical_permittivity": 2.4, "static_permittivity": 4.5, "mean_longitudinal_optical_phonon_meV": 124}, "masses_of_one_band_and_valley_in_HSE06": {"electron": {"density_of_states": 0.49, "harmonic_mean": 0.49}, "hole": {"density_of_states": 4.2, "harmonic_mean": 3.0}}}, "notes_on_the_results": {"notes_with_values_in_HSE06_unless_they_name_another_method": ["This P_Si–Sn_Si(0) lies 0.12 eV above the lowest that was found at that charge, and so is metastable. The level between the two charges' lowest states is at 5.19 eV from the valence band's edge.", "In HSE06, DD-r²SCAN, HISS and r²SCAN an atom moves by over 0.6 Å, so one straight vibration describes the change only roughly.", "In r²SCAN the bound on the hole's barrier holds only on this straight line. Two parabolas with the mean relaxation energy would cross at under half that height, so a bent path may be far lower.", "A level that involves a strongly relaxed state can depend on the cell. "]}, "run_times": ["HSE06 relaxation and search for lower electronic states in our DFT code, 4 runs (144 atoms): 18 to 31 s each on one H100.", "HSE06 in our DFT code: both charges' relaxations, the points of both curves, and the searches for lower electronic states (144 atoms): 150 s on one H100.", "HSE06 relaxation of the perfect supercell, and band edges in the primitive cell, in our DFT code (144 atoms): 15 s on one H200.", "HSE06 electron–phonon couplings with the band edges in our DFT code (144 atoms): 109 s on one H100.", "DD-r²SCAN in our DFT code: both charges' relaxations, the points of both curves, and the searches for lower electronic states (144 atoms): 248 s on one H100.", "DD-r²SCAN relaxation of the perfect supercell, and band edges in the primitive cell, in our DFT code (144 atoms): 14 s on one H200.", "HISS in our DFT code: both charges' relaxations, the points of both curves, and the searches for lower electronic states (144 atoms): 268 s on one H100.", "HISS relaxation of the perfect supercell, and band edges in the primitive cell, in our DFT code (144 atoms): 24 s on one H200.", "r²SCAN in our DFT code: both charges' relaxations, the points of both curves, and the searches for lower electronic states (144 atoms): 685 s on 32 vCPUs (AMD EPYC 9755).", "r²SCAN relaxation of the perfect supercell, and band edges in the primitive cell, in our DFT code (144 atoms): 10 s on 32 vCPUs (AMD EPYC)."]}